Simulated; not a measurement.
{"formula": "UZr2F12", "space_group": "C2/m", "property": "magnetic ground state among collinear orders", "method": {"name": "r²SCAN+U (U = 1 eV on uranium)", "program": "dft", "known_error": "On oxides and halides of Ce and uranium we have tested it on only two measured magnets, which are too few to give its error."}, "notes": ["The moments are spins alone, and a site's is that within a sphere whose radius is about 0.4 of its atom's shortest bond.", "The values with spin–orbit coupling rest on a further run, with no atom moved and the spins started along c. All the others leave it out. A small change in an actinide's spin doesn't show that the coupling matters little.", "The moments on uranium are the spins alone, without the orbital moment, which opposes the spin and is usually as large or larger. The real moments on uranium, and their order, may be quite different, or they may vanish.", "In our tests on UO₂, CeO₂ and CeF₃, the gap in r²SCAN+U was about 1 to 3 eV too narrow (against the measured gaps in Chen and Kaltsoyannis, J. Phys. Chem. C 126, 11426, 2022; Lukens et al., Chemical Science, 2023; and Itoh et al., Journal of Luminescence, 2009).", "With spin–orbit coupling a gap in r²SCAN+U is usually too narrow, so it needn't be nearer the real one than the gap without."], "caution": "Some of these results are doubtful; see the notes after them.", "values": {"magnetic_order": "antiferromagnetic", "kind_of_order_is_decided_in_this_method": false, "net_moment_μB_per_formula_unit": 0.0, "site_moments_μB": {"U": [1.72, -1.72]}, "with_spin_orbit": {"sizes_of_spin_moments_μB": {"U": 1.62}}, "without_it_on_the_same_k_points": {"sizes_of_spin_moments_μB": {"U": 1.72}}, "list_of_orders": [{"order": "spins opposed in all of the U–U pairs at 4.59 Å, all at 5.81 Å, none at 6.29 Å and none at 6.34 Å", "energy_meV_per_magnetic_atom": -0.4}, {"order": "spins opposed in all of the U–U pairs at 4.59 Å, all at 5.81 Å, all at 6.29 Å and none at 6.34 Å", "energy_meV_per_magnetic_atom": -0.3}, {"order": "spins opposed in all of the U–U pairs at 4.59 Å, all at 5.81 Å, none at 6.29 Å and all at 6.34 Å", "energy_meV_per_magnetic_atom": -0.3}, {"order": "spins opposed in all of the U–U pairs at 4.59 Å, none at 5.81 Å, half at 6.29 Å and half at 6.34 Å", "energy_meV_per_magnetic_atom": -0.3}, {"order": "the ground state's order (spins opposed in all of the U–U pairs at 4.59 Å, all at 5.81 Å, all at 6.29 Å and all at 6.34 Å)", "energy_meV_per_magnetic_atom": -0.3}, {"order": "parallel spins", "energy_meV_per_magnetic_atom": 0}]}, "structure": {"cell": {"a": 12.528, "b": 10.399, "c": 7.861, "beta": 128.38}, "sites": [["U", "4g", 0, 0.2209, 0], ["Zr", "4i", 0.1888, 0, 0.568], ["Zr", "4i", 0.3506, 0, 0.2232], ["F", "2a", 0, 0, 0], ["F", "2c", 0, 0, 0.5], ["F", "4h", 0, 0.3866, 0.5], ["F", "4i", 0.2234, 0, 0.8602], ["F", "4i", 0.2871, 0, 0.4256], ["F", "8j", 0.0659, 0.3713, 0.8668], ["F", "8j", 0.0761, 0.1407, 0.3298], ["F", "8j", 0.1844, 0.3488, 0.2825], ["F", "8j", 0.2085, 0.1458, 0.1064]], "relaxed_in": "r²SCAN+U (U = 1 eV on uranium)", "starting_structure": "a guess, made by putting other elements into another crystal's structure, and relaxing or resizing it with learned potentials"}, "ground_state": {"method": "r²SCAN+U", "program": "dft", "energy_above_hull_meV_per_atom": 0}, "notes_on_the_results": {"notes": ["By their coarse meshes of k-points, the list's energies can be several meV off.", "The lowest orders that were compared lie within 1 meV per magnetic atom of each other, so in this method the crystal would order only below about 10 K, if at all, unless other pairs of spins couple more strongly.", "The magnetic order is undecided, since the lowest states are too close to rank with confidence. One of them has a net moment of 2.0 μB per formula unit, and the values are for another. Spins are opposed in all of the U–U pairs at 4.59 Å and in all at 5.81 Å. The spins form alternating (110) layers, 3.1 to 4.0 Å apart. The pairs that F bridges at over 140° are U–F–U at 4.59 Å (180°), all opposed.", "This is the lowest state found from 11 collinear starts. The list's distances and energies, per U, are from rougher runs with fewer k-points, on the structure relaxed from parallel spins. With the full k-points, and relaxed only where that promised a gain, this state lies 0.3 meV per U below parallel spins. Relaxing this order promised next to no gain, so its structure is the one to which the parallel start relaxed. The order that is lowest in the list has no final run to set against this one, so the pattern of the opposed spins is in doubt. The gap depends on the order: in r²SCAN+U and on the same k-points, another state, with a net moment of 2.0 μB per formula unit, has a gap that is 0.07 eV narrower. The list leaves out further states, from −0.1 up.", "The electrons with a U may settle in several states, and this is the lowest that a search found in this cell."]}}